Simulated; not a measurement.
{"material": "amorphous SiO₂/largely crystalline HfO₂ with an oxide layer of 75% Mg and 25% V", "family": "dipole layers between amorphous silica and largely crystalline hafnia", "design": {"dopant": "V", "codopant": "Mg", "share": 75}, "added_cations_1e14_per_cm2": {"Mg": 5.44, "V": 1.81}, "method": "Learned potentials made this structure. NEP89 quenched the two films, and PET-MAD relaxed them, and then, with every mass set to 25 u, melted the middle of the stack at 5000 K, held it at 3200 K for 4.5 ps, cooled it to 1400 K in 9 ps and then to 100 K, and relaxed it. r²SCAN at 500 eV (PAW, Γ point, dipole correction) then relaxed it for up to 12 steps, towards 0.12 eV/Å. Atoms tagged 0 stayed where the potentials put them, and those tagged 2 moved as one body. The undoped stacks' and crystalline oxides' values were calculated beforehand in the DFT code, with the same PAW files. A threshold shift is the vacuum step of a blank, which is the same stack with a layer of HfO₂, less this stack's.", "check_against_measurements": "This method missed its check: for six elements, differences between mean shifts were 0.32 V off, where 0.25 was allowed and predicting no change gives 0.44. That supports a large change's direction, and not its size. The other quantities are unchecked. No measured shift was compared for V.", "limits": "There is no silicon channel, gate metal or fixed charge, and the layer was put at the interface by hand. The potentials have no explicit long-range electrostatics. PET-MAD's energies favour large dipoles more than r²SCAN's do, so it probably exaggerates differences between layers. The slab's free faces can set its gap. The melt's height is fixed by an assumed volume for each oxide, which the added thickness mostly repeats.", "note": "This is one small glass. Its step scatters from glass to glass by 0.6 to 1.2 V, depending on the layer, so only the mean of many is a prediction. A state's shares are as the DFT code divides it among the atoms, and another division would give other shares.", "zero_of_the_shifts": "The blank only adds HfO₂ to HfO₂, which should shift nothing, yet its vacuum step lies 0.26 ± 0.05 V from that of the stack with no layer, for an unknown cause. So the zero of these shifts is unsure by about that much, and those from the blank were mostly more negative than the measured ones.", "threshold_shift_of_all_cells_V": {"mean": -0.298, "standard_error": 0.081, "cells": 127, "mean_from_the_stack_with_no_layer": -0.029}, "r2SCAN": {"vacuum_step_hafnia_less_silica_eV": -1.668, "slab_gap_eV": 2.726, "highest_filled_state_shares": {"O": 0.94, "Si": 0.04, "Hf": 0.0, "Mg": 0.01, "V": 0.0}, "lowest_empty_state_shares": {"O": 0.26, "Si": 0.01, "Hf": 0.04, "Mg": 0.0, "V": 0.69}, "threshold_shift_V": 0.076, "largest_force_left_eV_per_angstrom": 0.087, "dopants": {"Mg": {"effective_coordination_number": 4.22, "oxygen_bond_angstrom": 2.001, "share_of_its_oxygens_on_Si": 0.38, "share_of_its_oxygens_on_Hf": 0.76}, "V": {"effective_coordination_number": 3.88, "oxygen_bond_angstrom": 1.716, "share_of_its_oxygens_on_Si": 0.12, "share_of_its_oxygens_on_Hf": 0.62}}, "Si_O_Si_bridges": 42, "oxygens_on_one_Si": 12, "O_O_bonds": 0}, "structure_from_the_learned_potentials": {"cell_angstrom": [10.5, 10.5, 28.0], "elements": "O O O Si O Si O Si O O O Si Si O Si O Si O O Si O O O Si Si O O O Si Si O Si O Si O Si O Si O Si O O Si O Si O O O O Si O O O O O O O O O O Si O Si O Si O O O O O Si O O O O O Hf O Hf Hf Hf Hf O O O O Hf O O Hf O O Hf O O Hf O O Hf O O O Hf O O O O Hf O Hf Hf O O O Hf O Hf O Hf O Hf O O Hf O O O O O O O O O O Hf Hf O Hf O Hf O O Hf O O O O Mg O O V O O O Mg O V O Mg Mg Mg O Mg", "tags": "0001011001011100000101101101110001101010100110110100101011000011010100011111211122112121222222122211211121212212221112121112222121121121221221121111111111111111111", "positions_angstrom": [[5.747, 2.725, 7.378], [1.735, 3.892, 5.409], [0.318, 4.396, 7.556], [6.502, 2.836, 8.834], [6.294, 5.914, 7.238], [4.602, 3.45, 11.295], [9.707, 5.267, 9.876], [0.259, 4.372, 5.928], [9.318, 0.576, 5.148], [8.152, 4.8, 11.893], [5.131, 6.697, 5.142], [1.014, 5.01, 13.973], [0.535, 5.015, 9.03], [8.497, 9.826, 10.864], [8.843, 1.992, 5.808], [10.344, 5.91, 5.525], [7.461, 5.685, 8.34], [9.013, 8.357, 5.787], [1.593, 8.544, 7.512], [4.959, 9.716, 11.417], [6.5, 4.325, 5.187], [5.197, 8.98, 9.967], [10.256, 9.09, 12.734], [5.953, 2.95, 5.789], [1.402, 8.018, 9.034], [1.136, 0.969, 12.897], [3.918, 0.04, 8.374], [0.24, 8.634, 10.001], [8.524, 5.871, 10.829], [4.1, 8.931, 8.775], [9.634, 3.344, 5.318], [9.035, 6.769, 5.989], [1.346, 0.962, 8.18], [2.282, 3.974, 11.286], [8.437, 1.67, 11.926], [6.416, 5.857, 5.608], [1.4, 6.552, 13.978], [2.049, 9.017, 6.029], [7.313, 1.528, 9.402], [10.226, 0.905, 8.211], [7.336, 6.362, 9.789], [4.352, 7.884, 7.481], [3.193, 3.701, 6.137], [1.297, 6.426, 8.915], [6.015, 3.561, 14.121], [0.735, 9.336, 5.172], [2.827, 8.414, 9.647], [5.659, 3.371, 12.53], [9.304, 1.963, 7.377], [8.414, 0.943, 10.463], [8.743, 6.346, 7.562], [9.842, 10.011, 7.484], [1.476, 4.005, 9.898], [4.4, 3.028, 5.224], [5.516, 8.772, 12.623], [3.531, 5.275, 6.618], [5.356, 3.214, 9.911], [3.646, 1.405, 14.043], [7.236, 1.981, 5.473], [2.794, 10.474, 6.136], [9.833, 9.723, 5.884], [7.792, 6.409, 5.034], [9.655, 8.708, 11.223], [9.027, 7.265, 11.506], [3.943, 6.858, 6.244], [9.859, 1.134, 9.753], [7.516, 4.09, 8.657], [3.693, 4.85, 11.29], [2.828, 7.73, 5.431], [3.059, 2.506, 7.259], [2.815, 0.906, 7.489], [5.645, 0.637, 11.452], [9.689, 1.919, 17.011], [2.36, 8.165, 19.244], [1.765, 4.009, 15.05], [9.959, 4.758, 14.412], [0.405, 5.61, 22.536], [0.798, 10.256, 18.091], [0.182, 1.582, 18.811], [9.368, 9.381, 17.488], [2.156, 8.275, 21.431], [7.404, 5.611, 22.536], [7.743, 10.354, 14.126], [9.4, 2.081, 14.348], [7.406, 6.863, 20.952], [5.821, 0.406, 18.996], [9.154, 8.274, 21.434], [1.631, 8.059, 16.572], [7.403, 4.139, 21.148], [5.651, 3.024, 21.438], [0.404, 9.39, 21.148], [9.153, 4.463, 22.963], [7.406, 0.359, 22.542], [7.402, 1.613, 20.96], [7.565, 0.019, 17.0], [0.404, 0.358, 22.542], [5.659, 9.712, 22.963], [2.154, 4.461, 22.965], [2.06, 10.147, 16.562], [2.106, 2.3, 19.195], [7.407, 9.392, 21.144], [1.974, 5.866, 18.215], [7.034, 6.557, 18.765], [9.116, 2.804, 19.388], [5.649, 1.655, 22.914], [6.313, 1.999, 14.542], [2.152, 6.903, 22.903], [8.344, 5.81, 15.426], [5.654, 6.906, 22.906], [3.903, 5.611, 22.534], [7.514, 1.594, 18.815], [3.901, 4.138, 21.146], [9.152, 9.71, 22.966], [9.156, 1.653, 22.914], [3.341, 2.825, 15.444], [9.052, 0.16, 19.062], [6.471, 8.768, 14.303], [2.152, 1.651, 22.916], [7.991, 1.51, 15.69], [5.652, 4.465, 22.96], [0.499, 8.257, 14.54], [9.577, 7.369, 15.547], [7.56, 8.189, 17.742], [2.152, 3.021, 21.44], [0.404, 6.862, 20.95], [3.904, 6.864, 20.95], [2.157, 9.709, 22.961], [7.81, 5.431, 17.3], [9.157, 6.904, 22.908], [10.076, 7.707, 18.48], [5.693, 2.864, 19.341], [0.404, 1.611, 20.958], [7.095, 2.611, 17.098], [3.735, 10.415, 17.65], [9.152, 3.023, 21.439], [4.043, 1.612, 18.839], [3.901, 1.612, 20.958], [5.657, 8.275, 21.431], [3.345, 9.988, 11.863], [3.906, 0.358, 22.541], [3.909, 9.391, 21.147], [7.448, 4.207, 14.432], [5.817, 9.405, 17.703], [0.404, 4.138, 21.148], [3.18, 2.578, 11.474], [1.85, 1.577, 16.121], [4.137, 2.826, 17.234], [6.734, 1.15, 12.841], [1.248, 4.32, 12.497], [4.8, 4.164, 14.96], [1.293, 7.372, 18.18], [5.367, 5.625, 18.385], [5.491, 8.034, 19.195], [2.227, 9.586, 14.476], [5.767, 3.937, 17.567], [5.298, 9.096, 15.812], [2.606, 0.302, 13.209], [10.328, 9.875, 15.706], [0.288, 2.645, 15.569], [3.834, 6.611, 19.036], [9.634, 0.468, 13.252], [7.018, 6.956, 14.62], [8.884, 3.54, 13.065]]}, "structure_after_r2SCAN": {"cell_angstrom": [10.5, 10.5, 28.0], "elements": "O O O Si O Si O Si O O O Si Si O Si O Si O O Si O O O Si Si O O O Si Si O Si O Si O Si O Si O Si O O Si O Si O O O O Si O O O O O O O O O O Si O Si O Si O O O O O Si O O O O O Hf O Hf Hf Hf Hf O O O O Hf O O Hf O O Hf O O Hf O O Hf O O O Hf O O O O Hf O Hf Hf O O O Hf O Hf O Hf O Hf O O Hf O O O O O O O O O O Hf Hf O Hf O Hf O O Hf O O O O Mg O O V O O O Mg O V O Mg Mg Mg O Mg", "tags": "0001011001011100000101101101110001101010100110110100101011000011010100011111211122112121222222122211211121212212221112121112222121121121221221121111111111111111111", "positions_angstrom": [[5.747, 2.725, 7.378], [1.735, 3.892, 5.409], [0.318, 4.396, 7.556], [6.503, 2.842, 8.821], [6.294, 5.914, 7.238], [4.604, 3.49, 11.255], [9.715, 5.268, 9.878], [0.259, 4.372, 5.928], [9.318, 0.576, 5.148], [8.124, 4.82, 11.869], [5.131, 6.697, 5.142], [1.027, 5.048, 13.887], [0.536, 5.02, 9.019], [8.474, 9.821, 10.809], [8.843, 1.992, 5.808], [10.344, 5.91, 5.525], [7.461, 5.685, 8.34], [9.013, 8.357, 5.787], [1.593, 8.544, 7.512], [4.96, 9.738, 11.356], [6.5, 4.325, 5.187], [5.213, 8.973, 9.931], [10.266, 9.136, 12.658], [5.953, 2.95, 5.789], [1.411, 8.014, 9.027], [1.13, 1.043, 12.783], [3.918, 0.04, 8.374], [0.234, 8.635, 9.966], [8.529, 5.888, 10.817], [4.101, 8.928, 8.759], [9.634, 3.344, 5.318], [9.035, 6.769, 5.989], [1.346, 0.962, 8.18], [2.292, 3.989, 11.232], [8.425, 1.676, 11.881], [6.416, 5.857, 5.608], [1.404, 6.59, 13.846], [2.049, 9.017, 6.029], [7.308, 1.526, 9.362], [10.226, 0.905, 8.211], [7.343, 6.377, 9.78], [4.352, 7.884, 7.481], [3.193, 3.701, 6.137], [1.304, 6.425, 8.912], [6.031, 3.601, 14.064], [0.735, 9.336, 5.172], [2.836, 8.402, 9.641], [5.662, 3.412, 12.479], [9.304, 1.963, 7.377], [8.397, 0.942, 10.429], [8.743, 6.346, 7.562], [9.842, 10.011, 7.484], [1.488, 3.994, 9.85], [4.4, 3.028, 5.224], [5.462, 8.786, 12.574], [3.531, 5.275, 6.618], [5.355, 3.234, 9.88], [3.65, 1.444, 13.953], [7.236, 1.981, 5.473], [2.794, 10.474, 6.136], [9.833, 9.723, 5.884], [7.792, 6.409, 5.034], [9.646, 8.722, 11.176], [9.039, 7.277, 11.496], [3.943, 6.858, 6.244], [9.855, 1.133, 9.748], [7.516, 4.09, 8.657], [3.689, 4.882, 11.239], [2.828, 7.73, 5.431], [3.059, 2.506, 7.259], [2.815, 0.906, 7.489], [5.682, 0.64, 11.381], [9.697, 1.916, 16.91], [2.354, 8.158, 19.124], [1.792, 4.078, 14.973], [9.98, 4.783, 14.336], [0.383, 5.577, 22.425], [0.793, 10.258, 17.955], [0.174, 1.573, 18.706], [9.365, 9.394, 17.364], [2.134, 8.241, 21.32], [7.382, 5.578, 22.425], [7.727, 10.369, 14.051], [9.409, 2.109, 14.271], [7.383, 6.83, 20.841], [5.805, 0.394, 18.904], [9.132, 8.241, 21.323], [1.672, 8.101, 16.418], [7.38, 4.106, 21.037], [5.629, 2.99, 21.327], [0.381, 9.356, 21.037], [9.131, 4.43, 22.852], [7.384, 0.325, 22.431], [7.38, 1.579, 20.849], [7.56, 0.04, 16.915], [0.382, 0.324, 22.431], [5.637, 9.678, 22.852], [2.132, 4.428, 22.854], [2.068, 10.194, 16.439], [2.095, 2.294, 19.09], [7.385, 9.358, 21.034], [1.974, 5.883, 18.034], [7.034, 6.557, 18.656], [9.099, 2.786, 19.281], [5.627, 1.622, 22.803], [6.306, 2.035, 14.482], [2.13, 6.87, 22.792], [8.38, 5.836, 15.334], [5.632, 6.873, 22.795], [3.881, 5.577, 22.423], [7.503, 1.577, 18.718], [3.879, 4.104, 21.035], [9.13, 9.676, 22.855], [9.134, 1.62, 22.803], [3.348, 2.871, 15.346], [9.053, 0.144, 18.958], [6.471, 8.775, 14.215], [2.129, 1.618, 22.806], [7.996, 1.532, 15.609], [5.629, 4.432, 22.849], [0.523, 8.285, 14.441], [9.62, 7.388, 15.463], [7.562, 8.208, 17.66], [2.13, 2.987, 21.33], [0.382, 6.829, 20.84], [3.882, 6.83, 20.84], [2.134, 9.675, 22.85], [7.846, 5.47, 17.202], [9.134, 6.871, 22.797], [10.1, 7.708, 18.324], [5.676, 2.852, 19.234], [0.382, 1.577, 20.848], [7.104, 2.627, 17.019], [3.729, 10.428, 17.54], [9.13, 2.989, 21.329], [4.033, 1.602, 18.733], [3.879, 1.578, 20.848], [5.635, 8.241, 21.321], [3.342, 10.058, 11.751], [3.884, 0.325, 22.43], [3.887, 9.357, 21.036], [7.47, 4.22, 14.386], [5.817, 9.407, 17.612], [0.382, 4.104, 21.038], [3.194, 2.603, 11.434], [1.848, 1.624, 16.02], [4.136, 2.81, 17.128], [6.723, 1.173, 12.791], [1.249, 4.33, 12.43], [4.812, 4.21, 14.893], [1.306, 7.396, 18.02], [5.373, 5.621, 18.274], [5.477, 8.021, 19.082], [2.224, 9.65, 14.349], [5.75, 3.922, 17.479], [5.309, 9.092, 15.724], [2.597, 0.369, 13.092], [10.306, 9.915, 15.57], [0.289, 2.698, 15.488], [3.831, 6.603, 18.916], [9.647, 0.487, 13.202], [7.064, 6.978, 14.52], [8.905, 3.549, 12.984]]}, "run_times": ["melt and quench of 2 cells with the learned potential PET-MAD, 64 runs (163 atoms): 3,228 to 6,364 s each on 4 vCPUs (AMD EPYC, Intel Xeon).", "r²SCAN relaxation, 128 runs (163 atoms): 107 to 753 s each on 16 vCPUs (AMD EPYC, Intel Xeon).", "HSE06 single point, 4 runs (163 atoms): 547 to 902 s each on 16 vCPUs (AMD EPYC, Intel Xeon)."]}